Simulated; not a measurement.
{"formula": "KLi3Pa2Se6", "space_group": "C2/m", "property": "refractive index and optical absorption", "method": {"name": "r²SCAN+rVV10 by independent particles, moved to HSE06's gap, without excitons, local fields, phonons or spin–orbit coupling", "program": "dft", "known_error": "We have no test on magnets, and in our tests on 54 other crystals with direct gaps over 1.2 eV, it missed the refractive index measured below the gap by 3% on average."}, "notes": ["Spin–orbit coupling, which is left out, splits a partly filled f shell, and may change the gap and this spectrum markedly.", "The onsets share the error of HSE06's gap. We have no test on such magnets, and in our tests on four magnetic dioxides of actinides HSE06 missed the measured gap by 0.3 eV on average.", "The remaining notes are on the crystal's structure and ground state.", "Few compounds of Pa have been made, so a missing competing phase is likelier than usual.", "A partly filled 5f shell has several states in r²SCAN, and a calculation can end in one that is up to 0.1 eV per atom above the lowest, with another gap and another ranking of the magnetic orders.", "r²SCAN puts the filled 5f levels of protactinium too high and the empty ones too low, so the real gap may be much wider than r²SCAN's.", "With spin–orbit coupling a gap in r²SCAN+rVV10 is usually too narrow, so it needn't be nearer the real one than the gap without.", "r²SCAN+rVV10 can choose the wrong magnetic order, or give one to a crystal that really has none."], "caution": "Some of these results are doubtful; see the notes after them.", "structure": {"cell": {"a": 17.072, "b": 4.21, "c": 8.738, "beta": 99.54}, "sites": [["K", "2a", 0, 0, 0], ["Li", "2c", 0, 0, 0.5], ["Li", "4i", 0.344, 0, 0.2229], ["Pa", "4i", 0.3384, 0, 0.6716], ["Se", "4i", 0.1651, 0, 0.5672], ["Se", "4i", 0.1874, 0, 0.1243], ["Se", "4i", 0.5, 0, 0.7213]], "relaxed_in": "r²SCAN+rVV10", "starting_structure": "a calculated one from the Alexandria database"}, "values": {"refractive_index_at_long_wavelengths": 2.3, "electronic_permittivity": 5.27, "refractive_index_at_589_nm": 2.52, "refractive_index_at_589_nm_by_polarisation": {"at 15° from c": 2.36, "at 20° from b": 2.55, "at 32° from a": 2.63}, "birefringence_at_long_wavelengths": 0.141, "birefringence_at_589_nm": 0.276, "abbe_number": null, "onset_of_direct_absorption_at_1_per_μm_eV": 2.14, "onset_above_band_gap_eV": 0.07, "onset_of_direct_absorption_at_10_per_μm_eV": 4.08, "direct_absorption_at_589_nm_per_μm": 0.42, "efficiency_of_an_ideal_solar_cell_0.5_μm_thick_by_direct_absorption_percent": 16.8}, "ground_state": {"method": "r²SCAN+rVV10", "program": "dft", "energy_above_hull_meV_per_atom": 71, "magnetic_order": "antiferromagnetic"}, "notes_on_the_results": {"notes": ["Every transition is moved up by 1.41 eV, which makes the least direct gap 2.09 eV, as in HSE06. The band gap in HSE06 is 2.06 eV, and without phonons nothing is absorbed between the two.", "The transition across r²SCAN+rVV10's least direct gap is forbidden or nearly so: its Kane energy 2|p|²/m is under 0.01 eV. No transition at that point up to 3.0 eV higher has a mean Kane energy of 1 eV.", "Some polarisation reaches 1 per μm at 2.11 eV, and at 2.34 eV all of them do, a spread of 0.23 eV. The first polarisation lies at 34° from a and the last at 31° from c, 84° apart.", "Up to 9 eV, the mean ε₂, smoothed by 0.1 eV, has peaks of 0.84 at 2.4 eV, 6.8 at 5.0 eV and 7.4 at 8.4 eV.", "Light of 589 nm lies above the direct gap, so the index there is the real part of a complex one, which we haven't tested and which can change fast with the wavelength. The mean index doesn't rise from 656 nm to 486, where it is 2.42 and 2.36, so it has no Abbe number.", "Sunlight (AM1.5G) offers 13.2 mA/cm² above the band gap of 2.06 eV, of which a film 500 nm thick on a mirror, with no reflection at its front, absorbs 10.4. With only the radiative loss of a perfect absorber with that gap, a film's efficiency would be 16.8%. That is as uncertain as the absorption near the edge.", "The shift exceeds the gap that it corrects, so the strength of the absorption near the edge is uncertain. Where that absorption is strong, the index is uncertain too, even at long wavelengths. In a magnet one shift for all transitions is crude, and those within an ion's own shell, which colour many such crystals, are missing. With Pa, spin–orbit coupling could lower the edge by anything from almost nothing to about 1.2 eV, and no value from this spectrum is corrected for that. If p, d or f levels of Pa form a band edge, spin–orbit coupling mixes them, which can brighten a weak or forbidden transition, though not one that parity forbids, and can shrink the spread between polarisations. r²SCAN+rVV10 misplaces the f levels of Pa, so the transitions from or to them are unreliable.", "The remaining notes are on the crystal's structure and ground state.", "The crystal's relaxation moved far from the starting structure.", "The ground state's moments on protactinium are the spins alone, without the orbital moments that spin–orbit coupling brings. The real moments on protactinium, and their order, may be quite different, or they may vanish.", "The ground state's band edges weren't searched for again with spin–orbit coupling, so its gap with that may be too wide."]}, "run_times": {"this_property": ["HSE06 single point with band energies, 2 runs (24 atoms, 18 k-points, bands at 6 k-points, spin-polarised): 21 to 23 min each on 32 vCPUs (Intel Xeon).", "PBEsol+U single point, 2 runs (24 atoms, 6 k-points, spin-polarised): 39 s to 6.8 min each on 4 vCPUs (Intel Xeon).", "PBEsol+U search for the lowest filling of the orbitals (24 atoms, 6 k-points, spin-polarised, light settings): 5.7 min on 4 vCPUs (Intel Xeon).", "r²SCAN+rVV10 single point with independent-particle optics, 2 runs (24 atoms, 72 k-points, spin-polarised): 5.5 min (1 k-point for the optics, 84 empty bands) and 88 min (160 empty bands, k·p interpolation between the k-points) on 16 vCPUs (Intel Xeon).", "Together these used 49 vCPU-hours."]}}